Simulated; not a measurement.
{"formula": "HfNiP", "space_group": "P6_3/mmc", "property": "relaxed structure and formation energy", "method": {"name": "r²SCAN", "program": "dft", "known_error": "On compounds other than oxides and halides in our tests, it missed measured formation enthalpies by 0.06 eV per atom and volumes by 1.6% on average. Its competing phases and elements may have used any of our builds. Put on one zero, their energies agreed within 0.13 meV per atom in nine of ten, but about one magnetic run in fifty ended in another state."}, "notes": ["A learned potential took the relaxation's first steps, and DFT finished it. No distortion of lower symmetry was looked for, except any that an order of spins or orbitals brings, so the crystal may be unstable against one.", "The values with spin–orbit coupling rest on a further run, with no atom moved. All the others leave it out.", "The hull is built from a list of measured and predicted phases of these elements, in the same method. Most of those were relaxed by a learned potential and then loosely by DFT, which in a few left the potential's cell as it was.", "In our tests the cohesive energies of 22 transition metals missed by 0.4 eV per atom on average, and a compound carries its elements' errors in proportion.", "The states at the Fermi level are averaged over about 0.1 eV.", "The formation energy is relative to hcp Hf, ferromagnetic fcc Ni and black P (measured enthalpies usually start from red P or else from white P, which lies higher)."], "values": {"formation_energy_eV_per_atom": -1.154, "energy_above_hull_meV_per_atom": 6, "cohesive_energy_eV_per_atom": 5.95, "band_gap_eV": 0.0, "states_at_fermi_level_per_eV_per_atom": 0.5, "unenhanced_sommerfeld_coefficient_mJ_per_K2_per_mol_of_atoms": 1.17, "density_g_per_cm3": 10.35, "volume_Å3_per_atom": 14.34, "magnetic_order": "none", "formation_energy_with_spin_orbit_eV_per_atom": -1.15, "band_gap_with_spin_orbit_eV": 0.0, "states_at_fermi_level_with_spin_orbit_per_eV_per_atom": 0.5, "dimensions_of_bonding": 3, "is_polar": false, "nearest_neighbours_Å": {"Ni–P": 2.14, "Hf–Ni": 2.8}, "neighbours": {"Hf": "6 Ni at 2.80 Å and 6 P at 2.80 Å [HfP₆ octahedron, angles 83 to 97°]", "Ni": "3 P at 2.14 Å and 6 Hf at 2.80 Å [NiP₃ trigonal plane]", "P": "3 Ni at 2.14 Å and 6 Hf at 2.80 Å"}, "shortest_distances_of_other_pairs_Å": {"Hf–Hf": 3.62, "Ni–Ni": 3.7}, "lowest_mixture_of_other_formulas": [{"formula": "Hf2NiP2", "space_group": "P6_3/mmc", "share_of_atoms": 0.625, "formation_energy_eV_per_atom": -1.292, "structure_is_by_analogy": true}, {"formula": "Hf3Ni7P4", "space_group": "C2/m", "share_of_atoms": 0.292, "formation_energy_eV_per_atom": -0.933, "structure_is_from": "Alexandria"}, {"formula": "HfNi3", "space_group": "R-3m", "share_of_atoms": 0.083, "formation_energy_eV_per_atom": -0.498, "structure_is_from": "the Materials Project"}], "energy_above_that_mixture_meV_per_atom": -33}, "structure": {"cell": {"a": 3.704, "c": 7.243}, "sites": [["Hf", "2a", 0, 0, 0], ["Ni", "2c", "1/3", "2/3", 0.25], ["P", "2d", "1/3", "2/3", 0.75]], "relaxed_in": "r²SCAN", "before_relaxation": {"source": "a calculated one from the Open Quantum Materials Database", "space_group": "P6_3/mmc", "cell": {"a": 3.726, "c": 7.215}, "sites": [["Hf", "2a", 0, 0, 0], ["Ni", "2c", "1/3", "2/3", 0.25], ["P", "2d", "1/3", "2/3", 0.75]]}}, "notes_on_the_results": {"notes": ["Through its 6 P, Hf shares faces with 2 Hf, edges with 6 Hf and 6 Ni, and corners with 12 Hf (Hf–P–Hf 135°) and 6 Ni. Through its 3 P, Ni shares edges with 6 Hf, and corners with 6 Hf and 6 Ni (Ni–P–Ni 120°).", "The crystal lies 6 meV per atom above another structure of this formula, one from Alexandria in space group P-6m2. That structure has a formation energy of −1.160 eV per atom and 14.3 Å³ per atom, and is listed with 3 atoms in its primitive cell. On its own mesh of k-points, that structure's gap is zero in r²SCAN.", "Another structure of this formula, one from the Materials Project in space group Pnma, lies 41 meV per atom above the crystal.", "No lower state came from starting with parallel or opposed spins."]}, "run_times": {"relaxation_and_ground_state": ["The learned potential PET-OMat, first guess at the structure, which DFT may not use (6 atoms): 8 s on 4 vCPUs (AMD EPYC).", "r²SCAN single point, 9 runs: from 4 s (6 atoms, 600 k-points, light settings) to 34 s (12 atoms, 300 k-points, spin-polarised, light settings) on 4 vCPUs, summing to 1.9 min.", "r²SCAN single point, 2 runs (12 atoms, 250 k-points, spin-polarised, light settings): 9 to 10 s each on 16 vCPUs (AMD EPYC).", "r²SCAN relaxation (6 atoms, 600 k-points, 4 steps): 14 s on 4 vCPUs (Intel Xeon).", "r²SCAN single point with band energies (6 atoms, 726 k-points, bands at 196 k-points): 15 s on 4 vCPUs (Intel Xeon).", "r²SCAN single point with density of states (6 atoms, 256 k-points, 2,048-point k-mesh for the density of states): 14 s on 4 vCPUs (Intel Xeon).", "r²SCAN+SOC single point with density of states (6 atoms, 256 k-points, 2,048-point k-mesh for the density of states): 10 s on 16 vCPUs (AMD EPYC).", "Together these used 19 vCPU-minutes."]}}